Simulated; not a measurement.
{"property": "capture of carriers at a defect's level", "host": "silicon", "formula": "Si", "space_group": "Fd-3m", "defect": "Zn on a site of Si next to an interstitial Fe", "symbol": "Zn_Si–Fe_i", "level": "(0/-1)", "series": ["Capture at the levels of Zn_Si–Fe_i in silicon", "Capture at the (0/-1) level of Zn_Si in silicon, alone and with a neighbouring defect", "Capture at the (0/-1) level of Fe_i in silicon, alone and with a neighbouring defect"], "method": "Every value is calculated by DFT, and not measured, in our plane-wave PAW DFT code. Each is under its method's name: the screened hybrid HSE06; DD-r²SCAN, which is r²SCAN with a share of 1/ε∞ = 0.089 of unscreened exact exchange; the middle-range hybrid HISS; or plain r²SCAN, whose gap is too narrow. The cell has 216 sites, on r²SCAN's lattice, with a shifted 2×2×2 k-mesh and smooth cutoffs centred on 390 eV (HSE06 and HISS) and 510 eV (DD-r²SCAN and r²SCAN). Each charge's start came from a search of many sites, shapes and spins in r²SCAN and HSE06, on an earlier build. HSE06 relaxed those starts. To find two states that a downhill path joins, one charge's structure is then given the other charge and relaxed. Each method relaxed both states at those spins, and followed each along the line through the minima, with closed shells kept unpolarised. Lower electronic states were searched for at both minima's structures, and not at the other points. The points take a looser SCF tolerance than the default, which moved a test's energy by under 0.2 meV. Where the carrier leaves its orbital on the defect, the difference of the two curves is extended as a straight line. Levels have Kumagai and Oba's correction (Phys. Rev. B 89, 195205), and count from that method's own band edges. Cross-sections follow Alkauskas, Yan and Van de Walle (Phys. Rev. B 90, 075202), on each method's anharmonic curves. All take HSE06's electron–phonon coupling with the bands within 26 meV of the edge, uncorrected for the cell's charge, and a point charge's Sommerfeld factor at HSE06's harmonic mean mass. That analysis is by our own code. There is no spin–orbit coupling, dispersion term, vibrational entropy or narrowing of the gap by vibrations.", "lab_check": {"result": "This kind missed most of the marks that were set before it was compared with measurements. Only its levels passed. The figures are HSE06's, mostly for Si, Ge and GaN, and no gate oxide or silicon nitride was checked.", "levels": "Passed in HSE06 and DD-r²SCAN, and missed in the other two. 55 of 57 were found, and missed by 0.13 eV on average (10% of the gap), and by up to 0.67. DD-r²SCAN's missed by 0.13, HISS's by 0.18 and r²SCAN's by 0.28. Differences within a host missed by 0.14 eV, which is 90% of their mean size, though those over 0.2 eV had the right sign in 93% of pairs. The only three in oxides (Ga₂O₃ and ZnO) were all about 0.4 eV too shallow (34 to 71% of their depth). HSE06's gaps of GaN and AlN are 8% too narrow, and the other hybrids' 5 to 16% too wide. Oxides' gaps may be further off.", "relaxation_energies": "Missed. 20 were too large by 0.17 eV on average (53% of the measured mean), as an offset and not a factor, and the other hybrids' were larger still. In GaN about 0.07 eV of that comes from how the measured ones are defined. Changes within a host were good to 28%, and those over 0.1 eV had the right sign in 96% of pairs. Ten phonon energies were 37% too low, largely as they leave out the ions beyond the cell.", "light": "Missed. All 16 energies were too low, by 0.45 eV on average (17%; DD-r²SCAN's missed by 12% and HISS's by 11%) and by up to 1.3 in ZnO, though changes over 0.2 eV within a host all had the right sign. Ten widths in GaN were within 11% on average, but their order was unreliable.", "cross_sections": "Missed badly. 30 of 44 got a value. The 16 that release under three times their relaxation energy were off by a median factor of 10, and by up to 10⁵. The other 14 were off by a median factor of about 6,000, and by up to 10¹⁰ or more, nearly all too low, as were all 7 at attractive centres.", "barriers": "Missed. The cross-sections' own had a value for only 11, which missed by 0.02 eV on average, or as much as their size. Of the 16 classical barriers on the curves, 8 were under 0.1 eV, and the rest were 0.12 to 2.3 eV. So a high barrier or a small cross-section here doesn't show that the real capture is slow."}, "known_error": "A random sample, of 69 levels of 25 defects, was repeated in HSE06 in a cell about twice as large, at one k-point. In gaps over 2 eV the levels moved by 0.3% of the gap on average, the relaxation energies by 1.5% of their mean and the barriers by 5% of theirs. In narrower gaps those were 1.3%, 7% and 27%, the last mostly in a few cases. Cross-sections typically moved under twofold, but at worst by over 10⁵ (in Ge). By the later, fuller set of those repeats, about one in nine distances between the minima, and one in seven Huang–Rhys factors, moved by 10% or more. Searching 26 crossings in all coordinates changed their barriers by about 20% of their mean, and lowered 5 by over 0.1 eV. In a small cell, VASP's HSE06 repeated 172 sums of the two relaxation energies to 0.3% of their mean in the wider gaps, and to 0.5% in the narrower. In one more it ended in another electronic state, and was 55% higher. A barrier that rests on an extended curve is rough. Searching 61 defects again, with three times the random moves, found a lower state at 7 of their 183 stable charges (4%).", "definitions": "Q is the mass-weighted distance along the straight line from the higher charge's minimum (x = 0) to the lower's (x = 1). A charge's relaxation energy is its energy at the other's structure above its own minimum. Its phonon energy is from the cell's curvature along Q about that minimum, and its Huang–Rhys factor counts the phonons in its relaxation. A barrier on the curves is the least classical energy at which the two states meet, with the carrier at its band's edge. Tunnelling or a crossing off the line can make a real activation energy far lower, and a repulsive centre's field adds to it. Marcus's is (released − λ)²/4λ, for the mean relaxation energy λ, where the two are within twofold. A capture is inverted if it releases more than the final charge's relaxation energy. Light's energies are vertical ones, between the level and that band's edge. They're given where they lie in the gap and both charges keep the carrier on the defect, and don't show that it glows. A width is at half height, for a Gaussian. It takes one vibration along the line for all those in the cell, and so is narrower than they would give wherever soft and stiff ones both take part. A cross-section is for direct capture by many phonons alone, into one final structure, and is the coefficient over √(3kT/m), with the density-of-states mass. It leaves out capture through excited or hydrogen-like states, other vibrations, Auger capture and light, so a real one can be far larger. The carrier is taken to be in its band, though many oxides trap holes by themselves. A host's atom between the sites, with an empty site beside it, has sometimes just swung aside by about 1 Å, with its bonds whole. A small v is a vacancy.", "notes_with_values_in_HSE06_unless_they_name_another_method": ["Some of these results are doubtful; see the notes after them."], "band_gap_eV": {"HSE06": 1.14, "DD-r²SCAN": 1.15, "HISS": 1.42, "r²SCAN": 0.77}, "level_above_valence_band_eV": {"HSE06": 0.78, "DD-r²SCAN": 0.71, "HISS": 0.94, "r²SCAN": 0.49}, "distance_between_the_minima_u½Å": {"HSE06": 1.38, "DD-r²SCAN": 1.4, "HISS": 1.44, "r²SCAN": 1.32}, "longest_move_of_an_atom_Å": {"HSE06": 0.14, "DD-r²SCAN": 0.15, "HISS": 0.16, "r²SCAN": 0.14}, "states": [{"charge": 0, "net_spin_μB": 4, "structure_in_HSE06": "One Fe lies between the sites, with 1 Zn at 2.41 Å and 9 Si at 2.49 to 2.91 Å. One Zn lies on a 4-fold site of Si, with 4 Si at 2.28 to 2.48 Å and 1 Fe at 2.41 Å. Those two atoms are 2.41 Å apart.", "relaxation_energy_eV": {"HSE06": 0.08, "DD-r²SCAN": 0.08, "HISS": 0.1, "r²SCAN": 0.07}, "phonon_energy_meV": {"HSE06": 20, "DD-r²SCAN": 19, "HISS": 20, "r²SCAN": 18}, "Huang_Rhys_factor": {"HSE06": 4.3, "DD-r²SCAN": 4.2, "HISS": 4.9, "r²SCAN": 3.6}}, {"charge": -1, "net_spin_μB": 3, "structure_in_HSE06": "One Fe lies between the sites, with 1 Zn at 2.46 Å and 9 Si at 2.46 to 2.80 Å. One Zn lies on a 4-fold site of Si, with 4 Si at 2.28 to 2.42 Å and 1 Fe at 2.46 Å. Those two atoms are 2.46 Å apart.", "relaxation_energy_eV": {"HSE06": 0.09, "DD-r²SCAN": 0.09, "HISS": 0.1, "r²SCAN": 0.07}, "phonon_energy_meV": {"HSE06": 21, "DD-r²SCAN": 20, "HISS": 21, "r²SCAN": 19}, "Huang_Rhys_factor": {"HSE06": 4.4, "DD-r²SCAN": 4.4, "HISS": 4.9, "r²SCAN": 3.9}}], "electron_capture": {"reaction": "Zn_Si–Fe_i(0) + e⁻ → Zn_Si–Fe_i(-1)", "centre": "neutral", "energy_released_eV": {"HSE06": 0.36, "DD-r²SCAN": 0.44, "HISS": 0.48, "r²SCAN": 0.28}, "barrier_rests_on_an_extended_curve_in": "HSE06, DD-r²SCAN, HISS and r²SCAN", "barrier_on_the_curves_eV": {"HSE06": 0.2, "DD-r²SCAN": 0.36, "HISS": 0.35, "r²SCAN": 0.15}, "Marcus's_barrier_eV": {"HSE06": 0.22, "DD-r²SCAN": 0.38, "HISS": 0.35, "r²SCAN": 0.16}, "emitted_light_eV": {"HSE06": 0.27, "DD-r²SCAN": 0.35, "HISS": 0.37, "r²SCAN": 0.21}, "its_width_at_0_K_eV": {"HSE06": 0.1, "DD-r²SCAN": 0.1, "HISS": 0.11, "r²SCAN": 0.09}, "absorbed_light_that_frees_the_carrier_eV": {"HSE06": 0.45, "DD-r²SCAN": 0.52, "HISS": 0.58, "r²SCAN": 0.35}, "doubts_on_the_cross_section": "In HSE06 the capture releases over three times its relaxation energy, where one vibration gives far too little, and other routes usually take over. The coupling was taken at a minimum beyond the stretch over which the curves follow one orbital, so it may be another orbital's.", "direct_multiphonon_cross_section_at_300_K_cm²": {"HSE06": 3.1e-17, "DD-r²SCAN": 7.1e-19, "HISS": 8.1e-19, "r²SCAN": 1.6e-16}, "its_range_among_the_hybrids_in_decades": 1.6, "in_HSE06": {"coupling_eV_per_u½Å": 0.013, "coupling_taken_at": "Zn_Si–Fe_i(-1)", "Sommerfeld_factor_at_300_K": 1.0, "coefficient_at_300_K_cm³_per_s": 6.4e-10, "cross_section_cm²": {"150 K": 2.8e-18, "450 K": 1.2e-16}, "its_activation_energy_near_300_K_eV": 0.09}}, "hole_capture": {"reaction": "Zn_Si–Fe_i(-1) + h⁺ → Zn_Si–Fe_i(0)", "centre": "attractive", "energy_released_eV": {"HSE06": 0.78, "DD-r²SCAN": 0.71, "HISS": 0.94, "r²SCAN": 0.49}, "barrier_rests_on_an_extended_curve_in": "HSE06, DD-r²SCAN, HISS and r²SCAN", "barrier_on_the_curves_eV": {"HSE06": 2.22, "DD-r²SCAN": 2.32, "HISS": "over 2.5", "r²SCAN": 1.12}, "Marcus's_barrier_eV": {"HSE06": 1.35, "DD-r²SCAN": 1.19, "HISS": 1.74, "r²SCAN": 0.66}, "emitted_light_eV": {"HSE06": 0.69, "DD-r²SCAN": 0.63, "HISS": 0.84, "r²SCAN": 0.43}, "its_width_at_0_K_eV": {"DD-r²SCAN": 0.09, "HISS": 0.1, "r²SCAN": 0.08}, "absorbed_light_that_frees_the_carrier_eV": {"HSE06": 0.87, "DD-r²SCAN": 0.8, "HISS": 1.05, "r²SCAN": 0.56}, "doubts_on_the_cross_section": "In HSE06 the capture releases over three times its relaxation energy, where one vibration gives far too little, and other routes usually take over. The coupling along the line is very weak, as it is where symmetry forbids it, so other vibrations, or a band just past the edge, may carry the capture. An attractive centre often captures much faster through its hydrogen-like states.", "direct_multiphonon_cross_section_at_300_K_cm²": {"HSE06": "under 1e-24", "DD-r²SCAN": "under 1e-24", "HISS": "under 1e-24", "r²SCAN": 2.2e-24}, "in_HSE06": {"coupling_eV_per_u½Å": 0.0013, "coupling_taken_at": "Zn_Si–Fe_i(0)", "Sommerfeld_factor_at_300_K": 6.9}}, "agreement_between_methods": {"the_level_lies": {"in the gap's upper half": "HSE06, DD-r²SCAN, HISS and r²SCAN"}, "the_lower_barrier_on_the_curves_is": {"the electron's": "HSE06, DD-r²SCAN, HISS and r²SCAN"}, "the_electron's_capture_is": {"inverted": "HSE06, DD-r²SCAN, HISS and r²SCAN"}, "the_hole's_capture_is": {"inverted": "HSE06, DD-r²SCAN, HISS and r²SCAN"}, "range_of_λ_among_the_hybrids_as_percent_of_its_mean": 21}, "atoms_in_HSE06": {"orbital_that_takes_the_carrier": "By Löwdin's projections at x = 0.5 and one k-point, which can make like atoms differ, it has 59% on Fe1 (mostly d), 7% on Si4 (mostly p), 6% on Si3 (mostly p) and 6% on Si8 (mostly p), and 5% on the half of the atoms that is furthest from the defect.", "bonds_and_near_distances_that_change_most_Å_from_0_to_-1": ["Si7–Fe1 2.600 → 2.461", "Si10–Fe1 2.912 → 2.803", "Si9–Fe1 2.911 → 2.804", "Si4–Fe1 2.560 → 2.647", "Si3–Fe1 2.561 → 2.647", "Si2–Fe1 2.730 → 2.647"], "columns": "atom | place at x = 0, in Å from the defect's middle | move to x = 1, in Å | moments at x = 0 and 1, in μB", "nearest_atoms": ["Zn1 | -0.66 0.76 0.66 | 0.00 -0.05 0.00 | 0.07 0.03", "Fe1 | 0.66 -0.76 -0.66 | 0.10 0.05 -0.10 | 3.09 2.69", "Si1 | -2.00 2.04 2.00 | 0.01 -0.01 -0.01 | 0.01 0.00", "Si2 | 0.83 1.96 -0.83 | -0.02 -0.02 0.02 | 0.04 0.02", "Si3 | 0.82 -0.79 1.90 | -0.01 0.03 -0.01 | 0.09 0.02", "Si4 | -1.90 -0.79 -0.82 | 0.01 0.03 0.01 | 0.09 0.02", "Si5 | -0.59 -2.19 -2.27 | 0.01 0.02 0.05 | 0.05 0.03", "Si6 | 2.27 -2.19 0.59 | -0.05 0.02 -0.01 | 0.05 0.03", "Si7 | 2.21 0.64 -2.21 | 0.00 0.00 0.00 | 0.03 0.03", "Si8 | 0.82 -3.50 -0.82 | -0.01 -0.01 0.01 | 0.03 -0.01", "Si9 | 0.82 -0.77 -3.57 | -0.01 0.00 0.01 | 0.01 -0.01", "Si10 | 3.57 -0.77 -0.82 | -0.01 0.00 0.00 | 0.01 -0.01"]}, "curves_in_HSE06": {"columns": "x | Q in u½Å | the cell's energy in eV above its own minimum, of Zn_Si–Fe_i(0) | of Zn_Si–Fe_i(-1). Brackets mark a point that the curve leaves out, as one charge's electrons are changing their state there or before it, and a dash one that wasn't obtained.", "points": ["-5.39 | -7.43 | 2.422 | –", "-3.91 | -5.38 | 1.388 | –", "-2.57 | -3.55 | 0.605 | –", "-1.27 | -1.75 | 0.146 | (0.384)", "0.00 | 0.00 | 0.000 | 0.092", "0.25 | 0.34 | 0.005 | 0.052", "0.50 | 0.69 | 0.021 | 0.024", "0.75 | 1.03 | 0.048 | 0.006", "1.00 | 1.38 | (0.084) | 0.000", "2.21 | 3.05 | (0.336) | 0.161", "3.29 | 4.53 | – | 0.635", "4.29 | 5.92 | – | 1.432", "5.28 | 7.27 | – | 2.668"]}, "host_crystal": {"primitive_cell_Å": ["0.0000 2.7221 -2.7221", "-2.7221 -2.7221 0.0000", "0.0000 2.7221 2.7221"], "supercell_matrix": [[-3, -6, -3], [-3, 0, 3], [-3, 0, -3]], "nearest_image_Å": 16.3, "means_over_directions_in_HSE06": {"optical_permittivity": 11.22, "static_permittivity": 11.2}, "masses_of_one_band_and_valley_in_HSE06": {"electron": {"density_of_states": 0.32, "harmonic_mean": 0.26}, "hole": {"density_of_states": 0.57, "harmonic_mean": 0.22}}}, "notes_on_the_results": {"notes_with_values_in_HSE06_unless_they_name_another_method": ["In HSE06 the carrier changes its orbital on the defect between the minima. The curves keep to one orbital, so barriers beyond that change are less sure."]}, "run_times": ["HSE06 relaxation and search for lower electronic states in our DFT code, 3 runs (217 atoms): 86 to 103 s each on one H200.", "HSE06 in our DFT code: both charges' relaxations, the points of both curves, and the searches for lower electronic states (217 atoms): 979 s on one H100.", "HSE06 relaxation of the perfect supercell, and band edges in the primitive cell, in our DFT code (216 atoms): 16 s on one H200.", "HSE06 electron–phonon couplings with the band edges in our DFT code (217 atoms): 822 s on one H100.", "DD-r²SCAN in our DFT code: both charges' relaxations, the points of both curves, and the searches for lower electronic states (217 atoms): 1,206 s on one H100.", "DD-r²SCAN relaxation of the perfect supercell, and band edges in the primitive cell, in our DFT code (216 atoms): 21 s on one H200.", "HISS in our DFT code: both charges' relaxations, the points of both curves, and the searches for lower electronic states (217 atoms): 1,269 s on one H100.", "HISS relaxation of the perfect supercell, and band edges in the primitive cell, in our DFT code (216 atoms): 29 s on one H200.", "r²SCAN in our DFT code: both charges' relaxations, the points of both curves, and the searches for lower electronic states (217 atoms): 8,458 s on 32 vCPUs (Intel Xeon).", "r²SCAN relaxation of the perfect supercell, and band edges in the primitive cell, in our DFT code (216 atoms): 48 s on 32 vCPUs (AMD EPYC)."]}